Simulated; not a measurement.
{"material": "Pm-3m TiTc(100) on Fm-3m LaTe(100)", "family": "joints between two conductors", "design": {"substrate": "LaTe", "film": "TiTc", "fit": 1}, "method": "One abrupt interface between two stoichiometric slabs in vacuum, at 0 K, with the film strained to the substrate. Each crystal was relaxed beforehand in r²SCAN+rVV10 in VASP. The learned potential PET-MAD ranked its faces and endings, and with D3 chose the arrangement, and but for a ferromagnet set the film's thinning and inner displacements and each slab's far face, which DFT holds as they are. r²SCAN+rVV10 in our DFT code (PAW, 480 eV, dipole correction) relaxed up to 6 Å on each side of the interface, and the same atoms of each slab alone, for up to three pairs of endings. The values are those of the pair with the highest work of separation less what its two cuts cost in the potential.", "check_against_measurements": {"summary": "The works were compared with published values for 30 pairs. The 6 pairs of solid elements, whose values rest on estimated surface energies, were 0.27 J/m² off (root mean square), but the 24 of a metal on a carbide, nitride or boride, mostly measured as liquid drops and then raised by 28% (the median by which the solid metals' calculated surface energies exceed their liquids' measured surface tensions), were 1.3 J/m² too high on average, and their differences hardly beat predicting none (1.15 against 1.26 J/m²). The work functions of 41 faces, nearly all of elements, were 0.31 eV off, and 0.11 eV too low on average. Works between other compounds, and the distance, are unchecked. About a fifth of the library was added after this comparison: most of its magnets, ordered alloys and semimetals, every crystal of over 24 atoms, and those with Pr, Nd or a noble gas.", "properties": {"work of separation": {"bar": "missed, with an error in a change of 1.18 J/m², against a bar of 0.45 and 1.44 for predicting no change", "least_change_taken_as_resolved": "1.45 J/m²"}, "contact potential": {"bar": "missed, with an error in a change of 0.41 eV, against a bar of 0.30 and 0.82 for predicting no change", "least_change_taken_as_resolved": "0.45 eV"}}}, "known_limit": "Where a line on other endings gives only their values, their warnings weren't printed. Such an ending may have a field, charge in its bands, next to no gap or rearranged atoms, as about half of those in a test of junctions did.", "warnings": ["Nothing tests whether the two crystals would react, or whether this interface could be grown. Other faces, endings or oxygen contents can give very different values."], "substrate": {"formula": "LaTe", "space_group": "Fm-3m", "lattice_lengths_A": [6.466, 6.466, 6.466], "face": "(100)", "cells_in_the_ending": 1, "outer_planes_before_relaxing": "LaTe, LaTe at 3.2 Å", "bare_work_function_eV": 2.85}, "film": {"formula": "TiTc", "space_group": "Pm-3m", "lattice_lengths_A": [3.088, 3.088, 3.088], "face": "(100)", "cells_in_the_ending": 1, "outer_planes_before_relaxing": "Tc, Ti at 1.5 Å", "bare_work_function_eV": 4.31}, "fit": "9 cells of TiTc(100) on 4 of LaTe(100), with [001] along [011], in 83.6 Å² and 104 atoms; the film is strained by −1.3% and −1.3% in the plane and +1.1% along its normal", "values": {"work_of_separation_J_per_m2": 2.46, "shortest_distance_across_A": 2.37, "contact_potential_eV": 1.46}, "standard_errors": {}, "definitions": {"work_of_separation_J_per_m2": "The energy to part the interface into two relaxed slabs, with the film still strained.", "shortest_distance_across_A": "The shortest distance between an atom of the substrate and one of the film.", "contact_potential_eV": "The film's work function less the substrate's, on the bare faces that join."}, "search": ["the learned potential PET-MAD, with D3's dispersion, relaxed 32 placings of 2 pairs of endings, and has a work of separation of 2.26 J/m² for this one", "LaTe ends, before relaxing and in one cell of its face, in LaTe, LaTe at 3.2 Å", "TiTc ends, before relaxing and in one cell of its face, in Tc, Ti at 1.5 Å"], "other_endings": ["in the same DFT with TiTc ending in Ti, Tc at 1.5 Å, which ranks 1.37 J/m² behind: contact potential +0.58 eV and work of separation 1.27 J/m²"], "bonding": "shortest distance across 2.37 Å (Tc–La, the film's atom first); contacts within 1.17 times their covalent radii and 0.7 Å of both atoms' shortest: Tc–La 12.0 per nm² at 2.37–3.38 Å, Tc–Te 8.4 per nm² at 2.71–2.94 Å, Ti–La 2.4 per nm² at 3.57 Å", "structure": {"cell_A": [[9.145, 0.0, 0.0], [0.0, 9.145, 0.0], [0.0, 0.0, 38.4]], "symbols": "La Te La Te La Te La Te La Te La Te La Te La Te La Te La Te La Te La Te La Te La Te La Te La Te Ti Tc Ti Tc Ti Tc Ti Tc Ti Tc Ti Tc Ti Tc Ti Tc Ti Tc Ti Tc Ti Tc Ti Tc Ti Tc Ti Tc Ti Tc Ti Tc Ti Tc Ti Tc Ti Tc Ti Tc Ti Tc Ti Tc Ti Tc Ti Tc Ti Tc Ti Tc Ti Tc Ti Tc Ti Tc Ti Tc Ti Tc Ti Tc Ti Tc Ti Tc Ti Tc Ti Tc", "substrate_atoms": 32, "positions_from_the_learned_potential_A": [[2.3, 2.28, 8.06], [0.02, 9.14, 7.64], [0.01, 9.14, 10.98], [2.29, 2.28, 11.13], [2.27, 2.26, 14.22], [9.09, 0.01, 14.34], [8.95, 0.01, 17.79], [2.26, 2.13, 17.37], [2.3, 6.85, 8.06], [0.02, 4.56, 7.64], [0.01, 4.57, 10.98], [2.29, 6.85, 11.13], [2.25, 6.9, 14.24], [0.01, 4.57, 14.37], [0.12, 4.56, 17.9], [2.27, 7.03, 17.4], [6.87, 2.28, 8.06], [4.59, 9.14, 7.64], [4.58, 9.14, 10.98], [6.87, 2.28, 11.13], [6.82, 2.31, 14.25], [4.58, 9.14, 14.34], [4.72, 0.02, 17.79], [6.84, 2.4, 17.37], [6.87, 6.85, 8.06], [4.59, 4.56, 7.64], [4.58, 4.57, 10.98], [6.87, 6.85, 11.13], [6.84, 6.85, 14.22], [4.52, 4.58, 14.37], [4.41, 4.54, 17.91], [6.83, 6.73, 17.35], [5.3, 6.24, 30.76], [6.82, 4.71, 29.44], [5.29, 6.24, 27.81], [6.82, 4.71, 26.3], [5.3, 6.25, 24.75], [6.82, 4.71, 23.16], [5.27, 6.28, 21.73], [6.83, 5.24, 20.04], [8.35, 6.24, 30.76], [0.72, 4.71, 29.44], [8.34, 6.24, 27.81], [0.72, 4.71, 26.3], [8.34, 6.24, 24.75], [0.7, 4.69, 23.22], [8.37, 6.28, 21.73], [0.63, 4.69, 20.22], [2.25, 6.24, 30.76], [3.77, 4.71, 29.44], [2.25, 6.24, 27.81], [3.77, 4.71, 26.3], [2.24, 6.24, 24.77], [3.79, 4.69, 23.22], [2.25, 6.18, 21.79], [3.87, 4.69, 20.22], [5.3, 3.19, 30.76], [6.82, 1.67, 29.44], [5.29, 3.19, 27.81], [6.82, 1.67, 26.3], [5.3, 3.18, 24.72], [6.82, 1.66, 23.1], [5.34, 3.17, 21.57], [6.82, 1.62, 20.05], [8.35, 3.19, 30.76], [0.72, 1.67, 29.44], [8.34, 3.19, 27.81], [0.72, 1.67, 26.3], [8.33, 3.18, 24.72], [0.7, 1.66, 23.16], [8.3, 3.17, 21.56], [1.06, 1.76, 20.02], [2.25, 3.19, 30.76], [3.77, 1.67, 29.44], [2.25, 3.19, 27.81], [3.77, 1.67, 26.3], [2.25, 3.18, 24.76], [3.79, 1.66, 23.16], [2.25, 3.21, 21.77], [3.44, 1.76, 20.02], [5.3, 0.14, 30.76], [6.82, 7.76, 29.44], [5.29, 0.14, 27.81], [6.82, 7.76, 26.3], [5.3, 0.15, 24.7], [6.82, 7.8, 23.14], [5.27, 0.15, 21.49], [6.82, 7.61, 20.0], [8.35, 0.14, 30.76], [0.72, 7.76, 29.44], [8.34, 0.14, 27.81], [0.72, 7.76, 26.3], [8.33, 0.15, 24.71], [0.71, 7.77, 23.18], [8.38, 0.15, 21.49], [1.07, 7.6, 20.04], [2.25, 0.14, 30.76], [3.77, 7.76, 29.44], [2.25, 0.14, 27.81], [3.77, 7.76, 26.3], [2.24, 0.14, 24.75], [3.79, 7.78, 23.18], [2.25, 0.13, 21.74], [3.44, 7.6, 20.04]], "relaxed_positions_A": [[2.3, 2.28, 8.06], [0.02, 9.14, 7.64], [0.01, 9.14, 10.98], [2.29, 2.28, 11.13], [2.29, 2.24, 14.26], [9.11, 0.0, 14.34], [8.87, 0.04, 17.89], [2.28, 2.05, 17.42], [2.3, 6.85, 8.06], [0.02, 4.56, 7.64], [0.01, 4.57, 10.98], [2.29, 6.85, 11.13], [2.29, 6.91, 14.28], [0.04, 4.58, 14.35], [0.25, 4.59, 17.8], [2.28, 7.15, 17.44], [6.87, 2.28, 8.06], [4.59, 9.14, 7.64], [4.58, 9.14, 10.98], [6.87, 2.28, 11.13], [6.86, 2.31, 14.25], [4.61, 9.15, 14.35], [4.85, 0.04, 17.9], [6.86, 2.57, 17.41], [6.87, 6.85, 8.06], [4.59, 4.56, 7.64], [4.58, 4.57, 10.98], [6.87, 6.85, 11.13], [6.86, 6.84, 14.26], [4.55, 4.58, 14.35], [4.32, 4.59, 17.8], [6.86, 6.62, 17.44], [5.33, 6.21, 30.7], [6.85, 4.69, 29.39], [5.32, 6.22, 27.76], [6.85, 4.69, 26.24], [5.32, 6.22, 24.67], [6.85, 4.7, 23.1], [5.35, 6.24, 21.6], [6.85, 4.99, 19.88], [8.38, 6.21, 30.7], [0.75, 4.69, 29.39], [8.37, 6.22, 27.76], [0.75, 4.69, 26.24], [8.37, 6.22, 24.67], [0.73, 4.68, 23.13], [8.35, 6.24, 21.6], [0.66, 4.67, 20.14], [2.28, 6.21, 30.7], [3.8, 4.69, 29.39], [2.28, 6.22, 27.76], [3.8, 4.69, 26.24], [2.27, 6.21, 24.69], [3.82, 4.68, 23.13], [2.28, 6.21, 21.66], [3.89, 4.67, 20.14], [5.33, 3.17, 30.7], [6.85, 1.64, 29.39], [5.32, 3.17, 27.76], [6.85, 1.64, 26.24], [5.33, 3.16, 24.66], [6.85, 1.64, 23.07], [5.36, 3.14, 21.54], [6.85, 1.76, 19.99], [8.38, 3.17, 30.7], [0.75, 1.64, 29.39], [8.37, 3.17, 27.76], [0.75, 1.64, 26.24], [8.37, 3.16, 24.66], [0.74, 1.63, 23.1], [8.33, 3.14, 21.55], [1.02, 1.75, 19.99], [2.28, 3.17, 30.7], [3.8, 1.64, 29.39], [2.28, 3.17, 27.76], [3.8, 1.64, 26.24], [2.27, 3.17, 24.68], [3.81, 1.63, 23.1], [2.28, 3.14, 21.66], [3.53, 1.75, 19.99], [5.33, 0.12, 30.7], [6.85, 7.74, 29.39], [5.32, 0.12, 27.76], [6.85, 7.74, 26.24], [5.33, 0.12, 24.64], [6.85, 7.76, 23.08], [5.34, 0.14, 21.43], [6.85, 7.6, 20.02], [8.38, 0.12, 30.7], [0.75, 7.74, 29.39], [8.37, 0.12, 27.76], [0.75, 7.74, 26.24], [8.36, 0.12, 24.64], [0.74, 7.75, 23.11], [8.36, 0.14, 21.43], [1.02, 7.59, 20.0], [2.28, 0.12, 30.7], [3.8, 7.74, 29.39], [2.28, 0.12, 27.76], [3.8, 7.74, 26.24], [2.27, 0.12, 24.68], [3.81, 7.75, 23.11], [2.28, 0.11, 21.62], [3.54, 7.6, 20.01]], "largest_force_eV_per_A": 0.078}, "run_times": ["structure search with the learned potential PET-MAD and D3 (104 atoms): 139 s on 16 vCPUs (AMD EPYC).", "r²SCAN+rVV10 relaxation of a slab in our DFT code, 5 runs (32 to 104 atoms): 21 to 597 s each on 16 vCPUs (AMD EPYC).", "r²SCAN+rVV10 single point of a slab in our DFT code, 5 runs (32 to 104 atoms): 19 to 402 s each on 16 vCPUs (AMD EPYC, Intel Xeon)."]}